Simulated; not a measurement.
{"formula": "Ag2HPO4", "space_group": "P3_112", "property": "Bader charges", "method": {"name": "r²SCAN, with Bader's analysis of the density", "program": "our DFT code", "known_error": "In our tests on over 100 crystals, our DFT code's and VASP's mean charges of an element differed by 0.01 e in the median, and by about 0.3 e at most, in perchlorates, where our DFT code's match a calculation with all the electrons."}, "notes": ["A Bader charge is not an oxidation state: in a salt it's usually smaller, and in an alloy it also counts how the atoms share the space.", "Our own script averages the atoms' charges, and gives any maximum of the density on a bond between two like atoms of a non-metal or metalloid to those atoms.", "The remaining notes are on the crystal's structure and ground state.", "r²SCAN puts Cu's and Ag's filled d levels too high, so such a compound's gap is typically 0.8 to 1.5 eV too narrow, and can close."], "structure": {"cell": {"a": 6.319, "c": 8.628}, "sites": [["Ag", "3a", 0.0695, 0.9305, "1/3"], ["Ag", "3a", 0.8003, 0.1997, "1/3"], ["H", "3b", 0.352, 0.648, "5/6"], ["P", "3a", 0.4923, 0.5077, "1/3"], ["O", "6c", 0.1778, 0.4687, 0.8819], ["O", "6c", 0.4065, 0.1466, 0.7466]], "relaxed_in": "r²SCAN", "starting_structure": "a measured one from the Crystallography Open Database"}, "values": {"mean_charges_e": {"Ag": 0.7, "H": 0.67, "P": 3.86, "O": -1.48}, "mean_basin_volumes_Å3": {"Ag": 19.2, "H": 1.1, "P": 2.9, "O": 14.3}}, "ground_state": {"method": "r²SCAN", "program": "our DFT code", "energy_above_hull_meV_per_atom": 4, "magnetic_order": "none"}, "run_times": {"this_property": ["Our DFT code, r²SCAN single point with Bader charges (24 atoms, 180 k-points): 52 s on 4 vCPUs (AMD EPYC)."]}}